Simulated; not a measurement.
{"formula": "WS2", "space_group": "P-6m2", "property": "point defect", "of": {"defect": "Ta on W's site", "site": ["W", "1a", 0, 0, 0]}, "method": {"name": "HSE06 supercell at one k-point, with the atoms held where r²SCAN+rVV10 left them after a search in PBEsol, and corrected for its size", "program": "VASP 6.6.1, with our DFT code for the band gap and the permittivities, and pydefect 0.10.1 for the correction"}, "notes": ["Where Ta has a partly filled d or f shell, its levels are less sure, since its structures and spins come from semilocal functionals, and a hybrid too can misplace such a shell.", "Each charge's spin was chosen at a k-point that splits degenerate levels, and in PBEsol unless another came close there, so a higher one may be the true one. Only the nearest neighbours are listed, so longer bonds may be left out.", "Spin–orbit coupling is left out, though it is strong in the 5d shell of Ta, so any level or spin that involves that shell is less sure.", "The remaining notes are on the crystal's structure and ground state.", "The gap in r²SCAN+rVV10 is typically 20 to 30% too narrow, by our tests."], "caution": "Some of these results are doubtful; see the notes after them.", "values": {"host_band_gap_eV": 1.68, "stable_charges": [0, -1], "further_charges_may_be_stable": true, "transition_levels": [{"charges": "0/-1", "above_valence_band_eV": null, "below_conduction_band_eV": null}]}, "structure": {"cell": {"a": 3.169, "c": 19.319}, "sites": [["W", "1a", 0, 0, 0], ["W", "2h", "1/3", "2/3", 0.3233], ["S", "2g", 0, 0, 0.2424], ["S", "2g", 0, 0, 0.4042], ["S", "2h", "1/3", "2/3", 0.0809]], "relaxed_in": "r²SCAN+rVV10", "starting_structure": "a calculated one from the Alexandria database"}, "ground_state": {"method": "r²SCAN+rVV10", "program": "our DFT code", "energy_above_hull_meV_per_atom": 8, "magnetic_order": "none"}, "notes_on_the_results": {"notes": ["Charges from +1 to −1 were calculated, in a supercell of 81 atoms whose images lie 9.5 Å apart. There, at one mean-value k-point, away from Γ, VASP relaxed ten defect structures with PBEsol, and then, with r²SCAN+rVV10, the best at each charge that the defect held. A relaxation stops, often at its first step in the second functional, once it is predicted to gain under 4 meV more in the first or 8 meV in the second, and that gain is counted. One that runs out of steps may have up to 50 meV left. The size correction (after Kumagai and Oba) uses a static permittivity of 4.8 to 12.9 by axis. Of two sites it is on the one that is lowest at a charge of +1, by 0.05 eV in PBEsol. Its other charges were started only there, and on another site its levels may differ.", "VASP then ran HSE06 on three of the defect's structures and on the perfect cell, with the atoms held. Those are the states that were stable in r²SCAN or might become so, with any other spin that lay lowest in PBEsol but that neither of the two could hold, and the hybrid hasn't tested any other charge. The valence-band top is the perfect cell's highest level, moved by r²SCAN's step from its k-point to the true top, and the gap of 1.7 eV is HSE06's by our DFT code. These values leave out spin–orbit coupling, which narrows the ground state's gap by 0.07 eV.", "A carrier is widely spread in the hybrid. In so small a cell its exchange with itself and the size correction then make its level too deep, so that isn't settled. In our tests such acceptors came out 0.15 to 0.35 eV deeper than measured.", "A charge of +1 isn't counted, since its last carriers are probably the band's own, which only so small a cell holds near the defect.", "As the Fermi level rises through the gap, the defect's charge seems to go from +1 to 0, then −1. (+1/0) isn't settled, and came out 0.11 eV above the valence-band top and 1.58 eV below the conduction-band bottom. (0/−1) isn't settled, and came out 0.26 eV above the valence-band top and 1.42 eV below the conduction-band bottom.", "Counting from the valence-band top, the study from r²SCAN+rVV10's energies, in the same gap, has (0/−1) shallow, about 0.12 eV from the valence-band top by a hydrogen-like model.", "At a charge of +1, it has 6 S at 2.43 Å, where W had 6 S at 2.41 Å. At a charge of 0, with one unpaired electron, it has 6 S at 2.44 Å, where W had 6 S at 2.41 Å. At a charge of −1, it has 6 S at 2.44 Å, where W had 6 S at 2.41 Å.", "At a charge of +1 a carrier has a wide orbital, which in so small a cell gains up to 0.09 eV too much by exchange with itself, so it may be bound that much less.", "The remaining notes are on the crystal's structure and ground state.", "The crystal lies 8 meV per atom above another structure of this formula, a measured one (COD 9012191) in space group P6_3/mmc."], "on_the_method": {"known_error": "Only two deep acceptors' levels were checked, which were 0.06 and 0.13 eV deeper than measured."}}, "run_times": {"this_property": ["Our DFT code, r²SCAN single point, 2 runs (9 atoms): 6 s (98 k-points) and 12 s (288 k-points) on 4 vCPUs (AMD EPYC).", "Our DFT code, r²SCAN single point with band energies, 3 runs (9 atoms, 98 k-points): from 6 s (bands at 8 k-points) to 14 s (bands at 67 k-points) on 4 vCPUs (AMD EPYC), summing to 29 s.", "Our DFT code, HSE06 single point with band energies (9 atoms, 162 k-points, bands at 2 k-points): 59 s on 16 vCPUs (Intel Xeon).", "Our DFT code, r²SCAN single point with band energies (9 atoms, 162 k-points, bands at 4 k-points): 9 s on 4 vCPUs (Intel Xeon).", "Our DFT code, r²SCAN DFPT Γ-point phonons, permittivity and Born charges with their ground state (9 atoms, 162 k-points, further k-points of its own for the field's response): 32 s on 16 vCPUs (Intel Xeon).", "pydefect, finite-size charge corrections, 12 runs: 2 to 3 s each on 4 vCPUs, summing to 30 s.", "Its runs, timed or not, include those on the perfect crystal, and the semilocal search for the defect's structures."]}}